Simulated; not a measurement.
{"material": "amorphous SiO₂/largely crystalline HfO₂ with an oxide layer of 50% Ba and 50% Mg, at 10.9×10¹⁴ cations/cm²", "family": "thinner and thicker dipole layers between amorphous silica and largely crystalline hafnia", "design": {"dopant": "Ba", "codopant": "Mg", "share": 50, "cations": 12}, "added_cations_1e14_per_cm2": {"Ba": 5.44, "Mg": 5.44}, "method": "Learned potentials made this structure. NEP89 quenched the two films, and PET-MAD relaxed them, and then, with every mass set to 25 u, melted the middle of the stack at 5000 K, held it at 3200 K for 4.5 ps, cooled it to 1400 K in 9 ps and then to 100 K, and relaxed it. r²SCAN at 500 eV (PAW, Γ point, dipole correction) then relaxed it for up to 12 steps, towards 0.12 eV/Å. Atoms tagged 0 stayed where the potentials put them, and those tagged 2 moved as one body. The undoped stacks' and crystalline oxides' values were calculated beforehand in the DFT code, with the same PAW files. A threshold shift is the vacuum step of a blank, which is the same stack with a layer of HfO₂, less this stack's. The blank's layer has as many cations as this one. What HSE06 adds to the blank is taken from a blank with eight. No cell was tested for whether bonds still join the silica to the hafnia.", "check_against_measurements": "At this dose the method failed its check. With La, Al and Y, mean shifts from the blank were 0.37 V off, where predicting no shift gives 0.29, though the three came out in the measured order. From the stack with no layer, which wasn't the check's zero, they were 0.20 V off. The measured values were interpolated or scaled from other doses, and the other elements and quantities are unchecked at this one. No measured shift was compared for Ba. Measured with Mg alone, in other stacks: −0.2 V (Ritzenthaler et al., ICICDT 2015) and −0.5 V (Sato et al., VLSI Symposium 2008), both at unknown doses.", "limits": "There is no silicon channel, gate metal or fixed charge, and the layer was put at the interface by hand. The potentials have no explicit long-range electrostatics. PET-MAD's energies favour large dipoles more than r²SCAN's do, so it probably exaggerates differences between layers. The slab's free faces can set its gap. The melt's height is fixed by an assumed volume for each oxide, which the added thickness mostly repeats.", "note": "This is one small glass. Its step scatters from glass to glass by 0.6 to 1.2 V, depending on the layer, so only the mean of many is a prediction. A state's shares are as the DFT code divides it among the atoms, and another division would give other shares.", "zero_of_the_shifts": "The blank only adds HfO₂ to HfO₂, which should shift nothing, yet its vacuum step lies 0.41 ± 0.05 V from that of the stack with no layer, for an unknown cause. So the zero of these shifts is unsure by about that much, and those from the blank were mostly more negative than the measured ones.", "threshold_shift_of_all_cells_V": {"mean": -1.386, "standard_error": 0.094, "cells": 127, "mean_from_the_stack_with_no_layer": -0.976}, "r2SCAN": {"vacuum_step_hafnia_less_silica_eV": -1.02, "slab_gap_eV": 4.185, "highest_filled_state_shares": {"O": 0.93, "Si": 0.01, "Hf": 0.04, "Mg": 0.01, "Ba": 0.01}, "lowest_empty_state_shares": {"O": 0.53, "Si": 0.04, "Hf": 0.03, "Mg": 0.12, "Ba": 0.28}, "threshold_shift_V": -0.735, "largest_force_left_eV_per_angstrom": 0.323, "dopants": {"Ba": {"effective_coordination_number": 5.83, "oxygen_bond_angstrom": 2.715, "share_of_its_oxygens_on_Si": 0.59, "share_of_its_oxygens_on_Hf": 0.45}, "Mg": {"effective_coordination_number": 4.13, "oxygen_bond_angstrom": 2.007, "share_of_its_oxygens_on_Si": 0.39, "share_of_its_oxygens_on_Hf": 0.56}}, "Si_O_Si_bridges": 40, "oxygens_on_one_Si": 16, "O_O_bonds": 0}, "structure_from_the_learned_potentials": {"cell_angstrom": [10.5, 10.5, 30.0], "elements": "O Si O Si O O O O O O Si O Si O O O O Si O Si O O O Si O O Si O O O O Si Si Si O O Si O Si O O O O O O O Si Si Si O Si O Si Si O Si O O O O Si O Si Si O O O O O O Si O O Hf O O Hf Hf Hf Hf O Hf O O Hf O Hf Hf Hf Hf O Hf O O O Hf O O Hf Hf O O O O O O O O O O O Hf Hf O O O O O Hf O Hf Hf O Hf Hf O O O Hf O O O O O O O Hf O O O O O O O O O O O O Mg Ba O O O O O Ba Ba Mg O Mg Ba O Mg Mg Mg Ba Ba", "tags": "011100111010010010100100011001100000111000110001110100000111101111111011211212222112122221111221122112222122121211212221211211122221121111121211111111111111111111111111", "positions_angstrom": [[3.092, 1.121, 7.567], [9.75, 9.109, 16.328], [5.349, 5.275, 9.747], [6.245, 8.605, 11.086], [2.183, 6.984, 5.775], [3.866, 6.94, 7.816], [1.862, 2.176, 9.652], [5.435, 7.264, 15.456], [2.22, 8.6, 11.968], [9.058, 6.115, 8.485], [0.664, 8.092, 11.735], [5.565, 9.463, 7.408], [1.804, 0.98, 8.532], [1.437, 10.156, 9.426], [3.583, 2.873, 5.752], [0.832, 9.074, 6.414], [8.863, 10.46, 16.217], [8.568, 6.41, 6.974], [3.419, 0.519, 12.336], [7.041, 9.083, 7.97], [3.903, 4.361, 8.05], [0.201, 9.085, 14.988], [1.005, 6.893, 8.087], [4.42, 4.039, 6.535], [9.868, 6.897, 6.085], [5.816, 7.036, 11.581], [4.462, 8.507, 15.089], [9.535, 0.22, 5.406], [8.294, 2.97, 8.035], [5.169, 9.851, 15.78], [4.758, 9.308, 10.947], [8.001, 0.454, 5.938], [0.483, 0.132, 6.14], [3.167, 1.306, 5.961], [6.786, 10.088, 5.201], [8.024, 4.979, 6.352], [2.638, 4.607, 12.714], [3.076, 4.64, 16.292], [3.634, 3.54, 15.222], [7.524, 7.674, 7.216], [7.779, 2.079, 5.76], [0.487, 0.898, 7.587], [6.887, 8.778, 9.568], [0.322, 6.972, 10.576], [7.997, 10.326, 7.468], [5.934, 3.531, 6.742], [3.774, 6.914, 6.172], [8.697, 2.345, 9.524], [0.853, 2.763, 10.9], [10.33, 9.458, 11.319], [7.532, 3.424, 6.684], [4.375, 8.782, 13.462], [3.947, 5.738, 8.923], [5.308, 9.598, 5.811], [4.627, 8.132, 5.46], [0.841, 7.464, 6.563], [4.285, 0.281, 5.394], [9.367, 0.781, 9.666], [7.238, 9.112, 12.214], [9.75, 8.68, 8.923], [10.319, 9.972, 9.763], [4.343, 5.45, 5.707], [10.241, 7.109, 9.086], [4.735, 5.936, 11.117], [2.716, 3.401, 13.827], [9.973, 3.229, 10.11], [1.774, 4.026, 11.453], [3.323, 6.358, 10.306], [7.408, 2.259, 10.481], [1.712, 0.873, 5.329], [3.649, 9.448, 12.165], [2.91, 8.239, 15.512], [3.697, 3.198, 22.793], [8.885, 6.563, 20.643], [7.755, 3.164, 19.106], [8.898, 8.444, 24.747], [3.995, 10.134, 20.578], [10.195, 3.193, 24.375], [2.283, 8.445, 23.274], [4.947, 3.193, 24.377], [6.418, 10.193, 22.985], [6.366, 1.495, 19.261], [5.082, 4.052, 14.824], [8.947, 6.692, 22.79], [8.925, 10.338, 20.622], [8.897, 1.446, 24.747], [10.194, 6.692, 24.375], [10.196, 10.192, 24.376], [7.532, 1.443, 23.272], [1.254, 7.243, 14.689], [8.637, 7.896, 16.443], [6.394, 4.852, 19.014], [7.644, 4.96, 21.13], [8.947, 10.192, 22.79], [3.649, 8.446, 24.751], [1.22, 5.17, 19.608], [7.513, 1.96, 14.659], [3.648, 4.95, 24.751], [2.282, 4.946, 23.276], [4.024, 6.698, 20.509], [5.045, 1.433, 20.889], [0.839, 4.944, 24.798], [3.648, 1.446, 24.75], [8.898, 4.945, 24.748], [1.17, 6.695, 22.986], [0.498, 1.797, 12.112], [8.948, 3.194, 22.789], [6.091, 8.442, 24.795], [1.02, 1.706, 17.463], [6.42, 3.193, 22.986], [2.51, 1.4, 21.092], [4.946, 10.192, 24.376], [3.892, 3.216, 20.651], [6.309, 1.606, 17.122], [6.09, 1.443, 24.798], [6.583, 4.667, 17.012], [1.169, 3.194, 22.988], [1.169, 10.195, 22.987], [7.533, 4.943, 23.272], [7.736, 1.492, 21.185], [2.282, 1.445, 23.276], [1.414, 8.494, 19.204], [2.612, 10.151, 18.954], [7.532, 8.444, 23.272], [1.35, 1.247, 19.371], [5.062, 6.326, 18.582], [2.504, 6.711, 19.093], [3.697, 10.195, 22.792], [4.946, 6.693, 24.376], [6.418, 6.693, 22.985], [3.698, 6.696, 22.791], [5.059, 8.412, 20.552], [2.501, 8.465, 21.073], [0.84, 8.444, 24.799], [4.232, 4.768, 12.134], [0.274, 9.935, 20.064], [8.883, 3.258, 20.747], [2.293, 3.267, 19.265], [10.092, 1.835, 20.105], [0.84, 1.443, 24.799], [2.551, 4.974, 21.175], [6.09, 4.942, 24.797], [0.011, 6.974, 19.53], [5.105, 3.156, 18.998], [10.187, 4.817, 20.839], [8.033, 6.225, 18.862], [5.045, 0.023, 18.787], [0.021, 7.462, 13.044], [8.156, 8.449, 21.007], [9.693, 6.372, 17.443], [7.961, 7.128, 14.088], [3.445, 2.08, 15.939], [0.307, 8.786, 17.539], [5.045, 4.954, 20.762], [2.239, 5.965, 13.406], [0.315, 4.608, 17.926], [4.836, 2.229, 10.866], [6.535, 8.417, 18.136], [4.478, 0.769, 17.028], [0.033, 6.191, 15.652], [4.899, 5.648, 16.481], [9.161, 2.461, 17.029], [7.865, 0.07, 19.012], [1.905, 3.457, 17.322], [7.013, 0.421, 15.739], [6.418, 3.128, 15.8], [1.738, 0.768, 14.267], [8.54, 0.925, 12.595]]}, "structure_after_r2SCAN": {"cell_angstrom": [10.5, 10.5, 30.0], "elements": "O Si O Si O O O O O O Si O Si O O O O Si O Si O O O Si O O Si O O O O Si Si Si O O Si O Si O O O O O O O Si Si Si O Si O Si Si O Si O O O O Si O Si Si O O O O O O Si O O Hf O O Hf Hf Hf Hf O Hf O O Hf O Hf Hf Hf Hf O Hf O O O Hf O O Hf Hf O O O O O O O O O O O Hf Hf O O O O O Hf O Hf Hf O Hf Hf O O O Hf O O O O O O O Hf O O O O O O O O O O O O Mg Ba O O O O O Ba Ba Mg O Mg Ba O Mg Mg Mg Ba Ba", "tags": "011100111010010010100100011001100000111000110001110100000111101111111011211212222112122221111221122112222122121211212221211211122221121111121211111111111111111111111111", "positions_angstrom": [[3.092, 1.121, 7.567], [9.693, 9.268, 16.011], [5.405, 5.432, 9.684], [6.139, 8.7, 11.036], [2.183, 6.984, 5.775], [3.866, 6.94, 7.816], [1.811, 2.194, 9.6], [5.484, 7.397, 15.376], [2.104, 8.628, 12.031], [9.058, 6.115, 8.485], [0.574, 8.088, 11.727], [5.565, 9.463, 7.408], [1.804, 0.98, 8.532], [1.436, 10.151, 9.424], [3.583, 2.873, 5.752], [0.832, 9.074, 6.414], [8.708, 10.519, 15.624], [8.568, 6.41, 6.974], [3.44, 0.471, 12.503], [7.041, 9.083, 7.97], [3.903, 4.361, 8.05], [0.282, 9.21, 14.799], [1.005, 6.893, 8.087], [4.42, 4.039, 6.535], [9.868, 6.897, 6.085], [5.864, 7.108, 11.566], [4.443, 8.569, 14.983], [9.535, 0.22, 5.406], [8.294, 2.97, 8.035], [5.103, 9.958, 15.586], [4.604, 9.251, 10.879], [8.001, 0.454, 5.938], [0.483, 0.132, 6.14], [3.167, 1.306, 5.961], [6.786, 10.088, 5.201], [8.024, 4.979, 6.352], [2.636, 4.719, 12.556], [3.073, 4.732, 16.105], [3.647, 3.658, 15.036], [7.524, 7.674, 7.216], [7.779, 2.079, 5.76], [0.487, 0.898, 7.587], [6.868, 8.824, 9.567], [0.306, 6.978, 10.556], [7.997, 10.326, 7.468], [5.934, 3.531, 6.742], [3.774, 6.914, 6.172], [8.72, 2.4, 9.544], [0.884, 2.847, 10.818], [10.26, 9.447, 11.266], [7.532, 3.424, 6.684], [4.348, 8.64, 13.356], [3.947, 5.738, 8.923], [5.308, 9.598, 5.811], [4.627, 8.132, 5.46], [0.841, 7.464, 6.563], [4.285, 0.281, 5.394], [9.383, 0.813, 9.662], [7.066, 9.314, 12.179], [9.747, 8.688, 8.881], [10.313, 9.986, 9.712], [4.343, 5.45, 5.707], [10.233, 7.116, 9.066], [4.771, 6.029, 11.061], [2.716, 3.501, 13.666], [10.003, 3.305, 10.045], [1.765, 4.153, 11.316], [3.324, 6.394, 10.291], [7.534, 2.332, 10.614], [1.712, 0.873, 5.329], [3.572, 9.428, 12.153], [2.922, 8.301, 15.479], [3.673, 3.457, 22.498], [8.867, 6.826, 20.368], [7.727, 3.384, 18.86], [8.874, 8.703, 24.453], [3.97, 10.342, 20.32], [10.17, 3.452, 24.081], [2.259, 8.704, 22.98], [4.922, 3.452, 24.082], [6.394, 10.452, 22.69], [6.36, 1.714, 19.066], [5.07, 4.234, 14.598], [8.923, 6.951, 22.495], [8.962, 10.589, 20.336], [8.873, 1.705, 24.452], [10.17, 6.952, 24.08], [10.172, 10.451, 24.082], [7.507, 1.702, 22.977], [1.298, 7.366, 14.565], [8.691, 7.984, 16.179], [6.38, 5.057, 18.804], [7.632, 5.193, 20.828], [8.922, 10.451, 22.495], [3.624, 8.705, 24.456], [1.171, 5.445, 19.362], [6.996, 2.029, 14.127], [3.624, 5.209, 24.457], [2.258, 5.205, 22.981], [3.983, 6.926, 20.21], [5.024, 1.666, 20.66], [0.814, 5.202, 24.503], [3.624, 1.706, 24.455], [8.874, 5.204, 24.454], [1.145, 6.954, 22.692], [0.552, 1.919, 12.073], [8.924, 3.453, 22.494], [6.067, 8.702, 24.501], [1.069, 1.963, 17.104], [6.396, 3.452, 22.692], [2.483, 1.668, 20.779], [4.922, 10.452, 24.082], [3.859, 3.448, 20.364], [6.346, 1.706, 16.869], [6.066, 1.702, 24.504], [6.583, 4.808, 16.786], [1.145, 3.453, 22.694], [1.145, 10.454, 22.693], [7.508, 5.202, 22.977], [7.754, 1.742, 20.888], [2.257, 1.704, 22.981], [1.364, 8.78, 18.87], [2.626, 10.417, 18.601], [7.507, 8.703, 22.978], [1.377, 1.517, 19.048], [5.043, 6.526, 18.334], [2.447, 6.973, 18.79], [3.673, 10.454, 22.497], [4.921, 6.952, 24.081], [6.394, 6.952, 22.69], [3.674, 6.955, 22.497], [5.034, 8.622, 20.311], [2.477, 8.729, 20.744], [0.816, 8.703, 24.505], [4.261, 4.893, 12.1], [0.341, 10.218, 19.866], [8.919, 3.529, 20.451], [2.244, 3.546, 18.975], [10.065, 2.094, 19.68], [0.816, 1.702, 24.505], [2.527, 5.244, 20.878], [6.066, 5.201, 24.503], [-0.038, 7.258, 19.207], [5.088, 3.34, 18.732], [10.184, 5.128, 20.648], [7.979, 6.453, 18.617], [5.096, 0.194, 18.604], [-0.124, 7.453, 13.012], [8.158, 8.719, 20.692], [9.559, 6.448, 17.234], [7.722, 7.259, 13.841], [3.647, 2.164, 15.646], [0.12, 9.355, 17.349], [5.015, 5.172, 20.498], [2.195, 6.05, 13.276], [0.078, 4.721, 17.85], [5.383, 2.339, 12.196], [6.558, 8.622, 17.896], [4.467, 0.873, 16.865], [0.336, 6.334, 15.763], [4.881, 5.778, 16.309], [9.102, 2.328, 16.966], [7.933, 0.336, 18.701], [1.665, 3.82, 17.052], [6.812, 0.526, 15.353], [6.327, 3.235, 15.625], [1.709, 0.925, 14.266], [8.739, 0.836, 12.517]]}, "run_times": ["melt and quench of 2 cells with the learned potential PET-MAD, 64 runs (168 atoms): 2,081 to 5,093 s each on 4 vCPUs (AMD EPYC, Intel Xeon).", "r²SCAN relaxation, 127 runs (168 atoms): 87 to 958 s each on 16 vCPUs (AMD EPYC, Intel Xeon).", "HSE06 single point, 4 runs (168 atoms): 447 to 773 s each on 16 vCPUs (AMD EPYC, Intel Xeon)."]}